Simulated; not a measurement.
{"formula": "MnRu", "space_group": "Pnma", "property": "magnetic ordering temperature, exchange couplings and magnons", "method": {"name": "r²SCAN linear response, with a classical Monte Carlo", "program": "The DFT code and UppASD 6.0.2"}, "notes": ["The spins are turned slightly, with all the electrons free to relax, and the energy is mapped on E = −Σ J e·e over pairs of unit vectors, so a positive J favours parallel spins.", "The model leaves out anisotropy, which can hold a collinear order against a small gain.", "The Curie–Weiss temperature is much rougher than an ordering temperature, and can have the wrong sign where couplings compete.", "A coupling's neighbours are the number of such pairs that an atom of its first site has, on average.", "The remaining notes are on the crystal's structure and ground state.", "r²SCAN can give a metal moments that are too large, or that the real one lacks, and can choose the wrong order.", "r²SCAN's large moments on Mn made several metals' volumes over 5% too large in our tests."], "caution": "Some of these results are doubtful; see the notes after them.", "values": {"neel_temperature_K": null, "mean_field_temperature_K": null, "curie_weiss_temperature_K": -489, "model_keeps_the_order": false, "magnon_bandwidth_meV": null, "mean_spins_with_what_they_induce_μB": {"Mn": 2.41}, "chief_couplings": [{"pair": "Mn–Mn", "distance_Å": 2.68, "neighbours": 2, "spins": "opposed", "J_meV": -48.9}, {"pair": "Mn–Mn", "distance_Å": 2.68, "neighbours": 2, "spins": "opposed", "J_meV": -19.8}, {"pair": "Mn–Mn", "distance_Å": 3.74, "neighbours": 4, "spins": "parallel", "J_meV": 11.1}, {"pair": "Mn–Mn", "distance_Å": 4.58, "neighbours": 2, "spins": "opposed", "J_meV": -17.0}, {"pair": "Mn–Mn", "distance_Å": 4.62, "neighbours": 2, "spins": "opposed", "J_meV": -21.3}, {"pair": "Mn–Mn", "distance_Å": 4.65, "neighbours": 2, "spins": "opposed", "J_meV": -18.2}, {"pair": "Mn–Mn", "distance_Å": 4.68, "neighbours": 4, "spins": "parallel", "J_meV": -15.1}, {"pair": "Mn–Mn", "distance_Å": 4.68, "neighbours": 2, "spins": "parallel", "J_meV": -7.3}, {"pair": "Mn–Mn", "distance_Å": 5.32, "neighbours": 2, "spins": "parallel", "J_meV": 13.0}]}, "structure": {"cell": {"a": 4.689, "b": 4.321, "c": 5.315}, "sites": [["Mn", "4c", 0.0894, 0.25, 0.1279], ["Ru", "4c", 0.0813, 0.25, 0.622]], "relaxed_in": "r²SCAN", "starting_structure": "a calculated one from the Alexandria database"}, "ground_state": {"method": "r²SCAN", "program": "dft", "energy_above_hull_meV_per_atom": 49, "magnetic_order": "antiferromagnetic"}, "notes_on_the_results": {"notes": ["In this calculation it is a metal.", "All of one atom's couplings add up to: Mn +264 meV. In such a sum each counts as positive where it favours this order. The model fades them out between 12 and 24 Å, and each sum is of the faded ones, though the chief couplings are given whole. In the model, parallel spins lie 196 meV per spin above this order, with the structure held.", "Cooled in UppASD, the model ends in a spiral or canted state, 15 meV per spin below this order. That gain is 10.0% of the cooled state's energy. In that state the Mn–Mn pairs at 2.68 Å that are opposed in this order have a mean cosine of −0.66, and the Mn–Mn pairs at 4.68 Å that are parallel in this order have a mean cosine of −0.03.", "In a classical Monte Carlo (UppASD) the cooled state orders at 871 K, against 1130 K in mean field. Since that state isn't the collinear order that was calculated, neither of its temperatures is given as a value. Couplings from small turns may not hold so far from the calculated order, so they suggest only that turning some spins would lower it.", "The response is on a k-mesh of 864 points, with a smearing of 0.1 eV.", "A metal's distant couplings converge slowly. In our test on 142 metals of up to 16 atoms, by the force theorem, a k-mesh 1.5 times as fine, with the couplings faded out by 36 Å, changed the mean-field temperature by a median 1%. It changed those stiffnesses and magnon speeds that we would give as values by a median 3%, and one in ten by over 14%, and it reversed the order's stability against small turns in 9 of the metals.", "The remaining notes are on the crystal's structure and ground state.", "The crystal lies 49 meV per atom above another structure of this formula, one built by analogy in space group Pm-3m."]}, "run_times": {"this_property": ["r²SCAN single point (8 atoms, 150 k-points, spin-polarised, light settings): 26 s on 4 vCPUs (Intel Xeon).", "r²SCAN single point with exchange couplings (8 atoms, 864 k-points, spin-polarised): 21 min on 16 vCPUs (Intel Xeon).", "UppASD, classical Heisenberg Monte Carlo temperature scan with the model's ground state (4 spins and 4,268 couplings per cell, supercells of some thousands of spins): 8.9 min on 4 vCPUs (AMD EPYC).", "Together these used 6.3 vCPU-hours."]}}